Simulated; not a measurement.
{"defect": "La in place of Hf", "place": "2.6 Å from the electrode's outer plane at interface 1", "stack": "monoclinic HfO₂(001) between TaC(001) electrodes", "series": ["La in place of the oxide's cation, in a stack of monoclinic HfO₂(001) between TaC(001) electrodes, by its depth", "Impurities in place of the oxide's cation at interface 1, in a stack of monoclinic HfO₂(001) between TaC(001) electrodes, by the element", "La in place of the oxide's cation at the interface, for monoclinic HfO₂ between electrodes, by the electrode"], "model": "The clean cell has 310 atoms and an area of 132 Å², with sides of 11.5 and 11.6 Å. It repeats the electrode and the oxide with no vacuum, so it's a shorted capacitor with two interfaces, whose outer planes of metal are 19.3 Å apart. The electrode is 5 atomic planes of rock-salt TaC(001). It's strained by +1.8% and +0.5% in the plane, to fit the oxide, which has r²SCAN's lattice. The oxide has its exact formula, with no further oxygen for the electrode. From interface 1 to 2, its planes of 10 cations have 13, 17, 20, 20, 20, 18 and 12 O atoms before, between and after them. The electrode has drawn O outwards, so that the oxide's outer layers are rebuilt and have O vacancies of their own. The learned potential PET-MAD annealed its faces from 2200 K, with springs that kept the electrode whole and the layers from mixing. r²SCAN took the lowest of 2 such stacks, tried 14 local disturbances on it (none of the last round lowered it by over 0.06 eV), and relaxed its atoms and period. It is one model, and a real interface has many structures. ", "method": "Plane-wave PAW DFT, with waves that fade out about a cutoff of 510 eV and end at 561, a shifted 2×2×1 k-mesh and 0.2 eV of Gaussian smearing, extrapolated to none. The meta-GGA r²SCAN relaxed all the atoms. The screened hybrid HSE06, the meta-GGA LAK and the GGA PBEsol are single points on its structures. Each functional's last run had a search for lower electronic states, and a free spin unless a note says otherwise. A hybrid gives the oxide the widest gap of these, and is the least suited to the metal. The learned potential PET-MAD relaxed 13 starts at this site. r²SCAN relaxed 3 of the resulting forms. Before r²SCAN's lowest form was chosen, another learned potential relaxed 64 distortions of the best so far, and r²SCAN relaxed 1 of the new forms that it gave. The lattice is the clean stack's. Every formation energy includes r²SCAN's step to a 4×4×1 mesh, which is −0.01 eV. The oxide's band edges are its bulk's in the same functional, lined up by the potential at its inner atoms. The cell is neutral, so any charge on the defect comes from the electrodes, whose Fermi level sets it. Every value is for this cell's 7.5 × 10¹³ defects per cm², with no correction to a lone defect. Inside the oxide that density favours smaller charges, lowers a positive defect's levels and raises a negative one's. No value has vibrations or temperature.", "known_errors": "Against 10 measured barriers for electrons, in stacks with stoichiometric interfaces, HSE06 was 1.34 eV off on average (42% of their size), mostly too low. That failed our check, as it did no better between like cases than predicting no change. Against 8 measured barriers for electrons, in stacks with oxidised interfaces, HSE06 was 0.80 eV off on average (25% of their size), mostly too low. That failed our check, as it did no better between like cases than predicting no change. A defect's shift of the barrier had the measured sign in 9 of 9 cases in HSE06, as a median over sites, though 7 of those medians were under 0.1 eV. No formation energy or size of a shift was checked. Where this model's barriers differ from a real gate's, a defect inside the oxide can take another charge there, and its energy differs by about its charge times that. In r²SCAN, doubling the cell's area (at one k-point) lowered the formation energies of charged defects inside the oxide by 0.07 to 0.21 eV in HfO₂ (four cases, averaging 3.5% of their mean size) and by 0.4 to 0.5 eV in SiO₂ (three, 23%). It moved two in amorphous Al₂O₃ by −0.1 and +0.7 eV, the second of which had rebuilt the small cell's glass, and two at an interface by up to 0.06 eV. A harder search, from other random starts, agreed within 0.02 eV in 22 of 23 sampled cases, and lowered one O vacancy in a glass by 1.4 eV (23%). Both used only PET-MAD. Further starts from another learned potential lowered 5 of 50 cases by over 0.1 eV, by a median of 0.4 eV (19%) and up to 4.8, and the method says whether this case had those. No search annealed, so a lower form can still be missed, above all in a glass.", "notes": ["In r²SCAN O158 has left its site, 2.2 Å from the electrode's outer plane at interface 1, for a place 2.1 Å away and 4.0 Å from the electrode's outer plane at interface 1, in the monoclinic HfO₂. So the values are of the defect together with that rearrangement.", "The barrier's shift is this form's, and not the defect's in general. In r²SCAN another form, in which no atom has left its site, is 0.75 eV higher, and at this cell's density shifts it by +0.08 eV instead of +0.37."], "conventions": "A formation energy exchanges atoms with double hcp La and hcp Hf. A solid element has its r²SCAN structure and no spin, and a hybrid's energy for a metal is a doubtful zero. Edges and peaks count from the Fermi level, and the near atoms' places from the defect, with z rising through the oxide from interface 1 to 2. The barrier runs from the Fermi level to the oxide's conduction edge. The bands' shift fades towards a far electrode because the two are shorted. The barrier's shift follows that of the bands back to the nearer interface, and a positive one raises the electrode's effective work function. A peak is one in the density of Kohn–Sham states on the oxide's atoms near the defect, between −5 and +2.8 eV, and isn't a charge transition level. An orbital of both spins that lay wholly on those atoms would count as two states.", "the_site_in_the_clean_stack_in_r²SCAN": [{"atom": "Hf143", "bonds_angstrom": ["O 1.99", "O 2.06", "O 2.14", "O 2.15", "C 2.24", "O 2.46"], "bader_charge": 2.5}], "formation_energy_eV": {"HSE06": -0.16, "LAK": -0.47, "r²SCAN": -0.37, "PBEsol": -0.25}, "shift_of_that_barrier_eV": {"HSE06": 0.41, "LAK": 0.39, "r²SCAN": 0.37, "PBEsol": 0.33}, "agreement_of_the_functionals": {"formation_energy": "the same sign in all, with a spread of 0.31 eV, or 99% of its mean size", "shift_of_the_barrier": "the same sign in all, with a spread of 0.08 eV, or 21% of its mean size"}, "relaxed_structure": {"r²SCAN": {"bonds_angstrom": {"La311": {"O153": 2.23, "O137": 2.36, "O164": 2.43, "O158": 2.49, "O134": 2.73, "C107": 2.81, "Ta110": 3.13}}, "new_bonds_between_host_atoms_angstrom": {"O158–Hf173": 2.24, "O158–Hf179": 2.22}, "broken_bonds_angstrom": {"Ta110–O158": 4.32}, "largest_move_of_a_host_atom_angstrom": {"within 5 Å": 2.06, "beyond": 0.33}, "near_atoms_angstrom": {"La311": [0.0, 0.0, 0.0], "O153": [0.73, -1.76, 1.15], "O137": [2.28, -0.42], "O164": [-1.48, -0.22, 1.92], "O158": [-0.01, 2.07, 1.37], "O134": [-2.08, -1.66, -0.59], "C107": [-0.17, -1.04, -2.61], "Ta110": [-0.62, 1.2, -2.82], "C105": [1.6, 1.58, -2.55], "Ta109": [2.05, -0.57, -2.69], "Hf150": [-3.23, -0.95], "O167": [2.41, 0.76, 2.4], "Hf174": [-0.48, -2.1, 2.75], "O138": [0.14, -3.5, -0.6], "Hf148": [2.07, -2.91, -0.07], "Hf147": [3.44, 0.91, 0.56], "Hf179": [-1.42, 1.56, 3.01]}}}, "other_minima_without_the_electronic_search": {"r²SCAN": [{"eV_higher": 0.75, "bonded_to": "six O and one C"}]}, "electrons": {"HSE06": {"those_edges_as_the_layer_of_defects_shifts_them_eV": {"valence": -4.61, "conduction": 1.07}, "peaks_that_it_adds_in_that_gap": "none found", "bader_electrons_gained_by_the_electrode": -0.29, "bader_charges": {"La311": 1.99, "O153": -1.33, "O137": -1.4, "O164": -1.42, "O158": -1.42, "O134": -1.39, "C107": -1.94}, "their_changes_from_the_clean_stack": {"O153": 0.02, "O137": 0.01, "O164": 0.02, "O158": -0.06, "O134": 0.02, "C107": 0.09}, "spin_on_the_near_atoms_muB": 0.0, "shift_of_the_oxide's_bands_eV_by_distance_from_that_interface": {"5 Å": 0.22, "8 Å": 0.28, "10 Å": 0.21, "13 Å": 0.15, "15 Å": 0.1}}, "LAK": {"those_edges_as_the_layer_of_defects_shifts_them_eV": {"valence": -3.98, "conduction": 0.83}, "peaks_that_it_adds_in_that_gap": "none found", "bader_electrons_gained_by_the_electrode": -0.32, "bader_charges": {"La311": 1.96, "O153": -1.32, "O137": -1.39, "O164": -1.42, "O158": -1.42, "O134": -1.39, "C107": -2.07}, "their_changes_from_the_clean_stack": {"O153": 0.03, "O137": 0.02, "O164": 0.02, "O158": -0.05, "O134": 0.02, "C107": 0.09}, "spin_on_the_near_atoms_muB": 0.28, "shift_of_the_oxide's_bands_eV_by_distance_from_that_interface": {"5 Å": 0.2, "8 Å": 0.26, "10 Å": 0.2, "13 Å": 0.14, "15 Å": 0.09}}, "r²SCAN": {"oxide_edges_nearest_the_defect_in_the_clean_stack_eV": {"valence": -4.0}, "those_edges_as_the_layer_of_defects_shifts_them_eV": {"valence": -3.82, "conduction": 0.76}, "peaks_that_it_adds_in_that_gap": "none found", "bader_electrons_gained_by_the_electrode": -0.29, "bader_charges": {"La311": 1.94, "O153": -1.3, "O137": -1.37, "O164": -1.39, "O158": -1.4, "O134": -1.37, "C107": -1.92}, "their_changes_from_the_clean_stack": {"O153": 0.02, "O137": 0.02, "O164": 0.02, "O158": -0.06, "O134": 0.02, "C107": 0.09}, "spin_on_the_near_atoms_muB": 0.0, "shift_of_the_oxide's_bands_eV_by_distance_from_that_interface": {"5 Å": 0.19, "8 Å": 0.25, "10 Å": 0.19, "13 Å": 0.13, "15 Å": 0.09}}, "PBEsol": {"those_edges_as_the_layer_of_defects_shifts_them_eV": {"valence": -3.35, "conduction": 0.62}, "peaks_that_it_adds_in_that_gap": "none found", "bader_electrons_gained_by_the_electrode": -0.25, "bader_charges": {"La311": 1.86, "O153": -1.24, "O137": -1.31, "O164": -1.34, "O158": -1.34, "O134": -1.31, "C107": -1.77}, "their_changes_from_the_clean_stack": {"O153": 0.02, "O137": 0.02, "O164": 0.02, "O158": -0.06, "O134": 0.03, "C107": 0.09}, "spin_on_the_near_atoms_muB": 0.0, "shift_of_the_oxide's_bands_eV_by_distance_from_that_interface": {"5 Å": 0.18, "8 Å": 0.23, "10 Å": 0.17, "13 Å": 0.12, "15 Å": 0.08}}}, "run_times": ["search of the defect's forms with the learned potential PET-MAD (310 atoms): 217 s on 16 vCPUs (AMD EPYC).", "relaxation with r²SCAN, 6 runs (310 atoms): 148 to 1,672 s each on 32 vCPUs (AMD EPYC, AMD EPYC 9755, Intel Xeon).", "single point with r²SCAN, 4 runs (310 atoms): 524 to 2,602 s each on 32 vCPUs (AMD EPYC, Intel Xeon).", "relaxations with a learned potential, and not DFT (310 atoms): 13 s on one shared H100.", "single point with HSE06 (310 atoms): 305 s on one H200.", "single point with HSE06 (310 atoms): 504 s on one H100.", "single point with LAK, 2 runs (310 atoms): 1,358 to 2,367 s each on 32 vCPUs (AMD EPYC).", "single point with PBEsol, 2 runs (310 atoms): 994 to 3,126 s each on 32 vCPUs (AMD EPYC, AMD EPYC 9755)."]}